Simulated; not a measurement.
{"formula": "Ti3Cu3N", "space_group": "Fd-3m", "property": "magnetic moments under pressure", "method": {"name": "r²SCAN, from cells of slightly less and more volume with the shape and atoms relaxed, at 0 K", "program": "dft", "known_error": "In our tests of r²SCAN on three strongly magnetic metals, the net moment's fall with pressure was within 12% of the measured one in two of them, but three times too small in YFe₂, and in 29 crystals whose d ln m/d ln V was 1 or more, another meta-GGA found no magnetic order in half, and typically differed by a factor of two in the rest."}, "caution": "The crystal's structure or ground state is in some doubt; see the notes after the results.", "values": {"log_moment_slope_with_log_volume": 7.64, "hydrostatic_bulk_modulus_GPa": 176}, "structure": {"origin_choice": 2, "cell": {"a": 11.152}, "sites": [["Ti", "48f", 0.4384, 0.125, 0.125], ["Cu", "16c", 0, 0, 0], ["Cu", "32e", 0.2086, 0.2086, 0.2086], ["N", "16d", 0.5, 0.5, 0.5]], "relaxed_in": "r²SCAN", "starting_structure": "a calculated one from the Alexandria database"}, "ground_state": {"method": "r²SCAN", "program": "dft", "energy_above_hull_meV_per_atom": 0, "magnetic_order": "ferromagnetic", "kind_of_order_is_decided_in_this_method": false}, "notes_on_the_results": {"notes": ["With 2% less and more volume (steps of 0.02 in ln V), and the shape and atoms relaxed, in the same magnetic order, the pressure changes by +3.71 and −3.34 GPa, which is a bulk modulus of 176 GPa.", "The integral of the spin density's size, which is 0.11 μB per atom, changes by −12.00% when squeezed and by +18.55% when stretched, so d ln m/d ln V is 7.64. The net moment changes by −0.066 and +0.111 μB per formula unit.", "The remaining notes are on the crystal's structure and ground state.", "The magnetic order is undecided, since the lowest states are too close to rank with confidence. DFT often gives a metal weak moments that the real one lacks, so this one's may not be real."]}, "run_times": {"this_property": ["r²SCAN relaxation in a fixed cell, 3 runs (28 atoms, 7×7×7 k-mesh, spin-polarised): from 39 s to 1.8 min (both of those: 3 steps) on 16 vCPUs, summing to 3.8 min."]}}